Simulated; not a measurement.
{"material": "amorphous Ge₁₄As₈Se₇₈", "nominal_atomic_percent": {"As": 8.0, "Ge": 14.0, "Se": 78.0}, "how_its_cells_were_made": "A learned potential (a NEP) cooled 6 melts of about 100 atoms (starting temperature 1200 K) at 0.7 K/ps, under 0.3 GPa, and another, PET-MAD, annealed them. VASP, in r²SCAN+rVV10 without spin, then relaxed each glass's atoms and volume at 0 K. The melts were cooled under a load, which was chosen to bring six trial glasses near their measured densities. So fast a quench leaves more disorder than a real glass has, and the composition may really crystallise or unmix.", "cell": "Number 2 of 6. One cell's values scatter about the glass's.", "atoms_in_the_cell": {"As": 8, "Ge": 14, "Se": 78}, "structure": {"method": "A learned potential's quench, last relaxed in r²SCAN+rVV10 by our DFT code.", "cubic_cell_side_angstrom": 14.582, "positions_angstrom": {"As": [[10.78, 2.22, 13.06], [11.73, 3.51, 6.82], [2.25, 13.89, 13.36], [2.2, 4.24, 2.44], [13.65, 6.84, 2.33], [5.42, 7.91, 12.41], [12.04, 7.11, 7.05], [14.41, 7.15, 11.54]], "Ge": [[11.3, 12.59, 10.42], [8.42, 3.54, 0.55], [0.45, 12.33, 11.28], [10.55, 2.13, 2.39], [8.67, 0.69, 10.24], [6.43, 12.48, 13.05], [3.9, 3.0, 6.97], [13.21, 1.11, 3.67], [2.39, 5.17, 11.26], [1.87, 2.75, 14.11], [7.4, 8.19, 2.4], [5.3, 11.2, 1.06], [0.47, 2.01, 6.65], [9.83, 8.84, 5.25]], "Se": [[14.17, 6.42, 6.11], [7.71, 8.39, 13.11], [3.7, 8.9, 5.12], [0.45, 0.9, 13.74], [10.93, 1.15, 4.52], [3.34, 12.2, 4.25], [6.03, 6.77, 5.7], [1.97, 6.99, 12.71], [4.15, 0.52, 6.88], [4.5, 11.11, 13.4], [8.77, 1.21, 1.15], [3.62, 9.01, 7.52], [0.38, 5.38, 10.02], [3.85, 5.93, 5.32], [3.49, 12.5, 1.93], [0.34, 8.6, 1.29], [4.16, 0.53, 4.39], [4.33, 3.61, 4.74], [13.01, 1.73, 7.82], [11.58, 9.62, 0.85], [14.23, 8.0, 4.39], [11.14, 9.84, 12.14], [9.53, 2.52, 7.27], [14.54, 2.88, 4.48], [9.04, 2.97, 9.53], [8.22, 7.09, 0.41], [7.31, 13.29, 3.72], [10.45, 12.16, 12.62], [5.22, 9.07, 2.09], [10.63, 6.59, 5.16], [1.59, 14.56, 6.67], [3.13, 2.23, 1.5], [7.4, 12.25, 0.65], [5.7, 3.33, 8.4], [8.13, 13.41, 5.91], [9.17, 4.01, 12.93], [0.55, 10.23, 10.19], [11.29, 10.28, 9.78], [4.86, 5.19, 0.01], [0.81, 4.6, 0.48], [12.08, 2.79, 11.14], [7.68, 11.62, 11.24], [1.97, 10.26, 4.42], [12.77, 6.02, 12.96], [9.91, 4.41, 2.25], [0.77, 11.12, 8.05], [8.5, 10.73, 8.09], [9.38, 0.3, 12.47], [11.41, 7.4, 1.59], [13.4, 3.78, 12.82], [10.01, 13.86, 8.85], [8.42, 8.59, 7.16], [14.32, 13.62, 3.96], [13.47, 9.26, 14.08], [11.06, 12.21, 4.62], [4.12, 5.78, 9.74], [6.28, 0.29, 10.27], [5.86, 8.82, 10.22], [6.74, 12.05, 7.26], [0.65, 12.08, 13.64], [5.56, 11.14, 10.24], [3.95, 5.91, 2.03], [6.07, 3.32, 0.78], [3.12, 11.25, 7.85], [6.64, 1.41, 7.24], [11.72, 5.24, 8.52], [7.26, 6.23, 3.77], [13.35, 13.76, 10.39], [12.67, 1.67, 1.44], [6.3, 0.85, 3.61], [5.94, 5.8, 11.23], [8.86, 9.88, 3.3], [12.66, 12.3, 2.91], [3.08, 3.04, 12.05], [2.37, 13.68, 10.94], [1.79, 3.69, 7.72], [11.59, 10.32, 5.91], [5.81, 0.17, 12.57]]}}, "density": {"method": "The volume that VASP's r²SCAN+rVV10 gave after the learned potential's quench.", "known_error": "It was about 4% under the measured density in 32 chalcogenide glasses and films.", "g_per_cm3": 4.16}, "thermal_conductivity": {"method": "Calculated by the harmonic theory of Allen and Feldman, in r²SCAN+rVV10 without spin, by our plane-wave PAW DFT code. That relaxed the cell's atoms again at its volume, to 0.003 eV/Å, and found its force constants by perturbation theory, at 300 eV and Γ. They were interpolated to 4×4×4 wavevectors, with the long-ranged forces of the Born charges. A mode's diffusivity sums its couplings to the others by the heat flux, and we gave that sum's delta function a Gaussian's standard deviation of 0.39 meV, which is four spacings of the lower half of the modes. The modes have Bose–Einstein statistics, and the structure is frozen at every temperature. Anharmonicity, the long free paths of sound waves, any electrons' heat and a film's interfaces are left out.", "known_error": "It usually reads low, and it failed its check on changes. For about 35 chalcogenide glasses and films at room temperature, it gave a median of about 0.75 of the measured value, and 0.6 to 1.15 for eight in ten. Most bulk selenides read about 0.7, as did Ge₂Sb₂Te₅, the best-measured film, while one laboratory's films and two Te-rich glasses mostly read high. It followed the changes among bulk Ge–Ga–Se glasses, but among like tellurides it did worse than assuming none. Other temperatures are unchecked, and many such glasses soften or crystallise below 600 K.", "cautions": ["Some of these results are doubtful; see the notes after them."], "at_300_k_w_per_m_k": 0.139, "along_x_y_and_z_at_300_k_w_per_m_k": [0.152, 0.139, 0.126], "by_temperature_w_per_m_k": {"100 K": 0.126, "150 K": 0.134, "200 K": 0.137, "250 K": 0.138, "300 K": 0.139, "400 K": 0.14, "500 K": 0.141, "600 K": 0.141}, "notes_on_the_results": {"cautions": ["In this cell, some interpolated modes away from Γ are imaginary, and are left out."]}}, "dielectric_response": {"method": "Perturbation theory in r²SCAN+rVV10 by our DFT code, on one shifted k-point, with the ions' part from the harmonic modes at Γ. One soft mode can dominate that part in a cell.", "known_error": "These weren't checked against measurements, and defect levels in a quenched cell's gap can inflate them. In 99 chalcogenide cells the electronic constant was a median 6% above that of a method in VASP, and the static one 9%. In this cell, the program warned that the k-points may be too few for this response.", "electronic_dielectric_constant": 7.38, "static_dielectric_constant": 10.9, "mean_born_charges_e": {"As": 1.6, "Ge": 2.5, "Se": -0.61}}, "run_times": ["r²SCAN+rVV10 relaxation, perturbation theory with a field and Allen–Feldman sums in our DFT code (100 atoms): 1,252 s on 16 vCPUs (AMD EPYC)."]}